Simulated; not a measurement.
{"formula": "LiAgSb2Se4", "space_group": "P2/m", "property": "band gap", "method": {"name": "HSE06, without phonons or spin–orbit coupling, but for the values that name the coupling", "program": "dft", "known_error": "In our tests on 80 compounds of Cu or Ag, HSE06 missed the measured gap by 0.35 eV on average, and was usually too narrow."}, "notes": ["The change that spin–orbit coupling makes to the gap is from HSE06 made self-consistent with it.", "Coordinates of k are in the reciprocal axes of the conventional cell."], "structure": {"cell": {"a": 7.004, "b": 4.071, "c": 7.05, "beta": 109.84}, "sites": [["Li", "1a", 0, 0, 0], ["Ag", "1f", 0, 0.5, 0.5], ["Sb", "1e", 0.5, 0.5, 0], ["Sb", "1g", 0.5, 0, 0.5], ["Se", "2m", 0.2448, 0, 0.7485], ["Se", "2n", 0.2452, 0.5, 0.2464]], "relaxed_in": "r²SCAN", "starting_structure": "a calculated one from the Alexandria database"}, "values": {"band_gap_eV": 0.36, "gap_type": "indirect", "valence_top_at": "zone-boundary point k = (0, 0.5, 0)", "conduction_bottom_at": "zone-boundary point k = (0.5, 0, 0)", "least_direct_gap_eV": 0.99, "least_direct_gap_at": "zone-boundary point k = (0.5, 0, 0)", "band_gap_with_spin_orbit_eV": 0.31, "least_direct_gap_with_spin_orbit_eV": 0.92}, "ground_state": {"method": "r²SCAN", "program": "dft", "energy_above_hull_meV_per_atom": 27, "band_gap_eV": 0.13, "band_gap_with_spin_orbit_eV": 0.09, "magnetic_order": "none"}, "run_times": {"this_property": ["HSE06 single point with band energies, 2 runs (8 atoms, 80 k-points): 27 s (bands at 8 k-points) and 35 s (bands at 5 k-points) on 16 vCPUs (Intel Xeon).", "HSE06 single point, 2 runs (8 atoms): 10 s (16 k-points) and 24 s (80 k-points) on 16 vCPUs (Intel Xeon).", "HSE06+SOC single point (8 atoms, 16 k-points): 67 s on 16 vCPUs (Intel Xeon).", "Together these used 43 vCPU-minutes."]}}